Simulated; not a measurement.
{"series": "Ru(dmbd)(CO)3* (dmbd is 2,3-dimethylbutadiene, C6H10), on the clean faces of conductors", "what_changes": "the face", "about": "These values are gathered from the members' own records, and the series may have further members that aren't given here. A pair of members is compared in the methods that have both. The methods disagree on it if two put it in opposite orders, each by more than any stated margin, and it's otherwise too close to tell if one is within that margin. Signs are counted likewise. A percentage is null where the mean size is within the margin. Agreement between methods doesn't show that they're right.", "quantities": [{"quantity": "the energy of Ru(dmbd)(CO)3(g) → Ru(dmbd)(CO)3*, in eV", "methods_and_checks": ["Plane-wave PAW DFT. rev-vdW-DF2 made the structures and vibrations, from starts that learned potentials proposed, and r²SCAN+rVV10, optB88-vdW and RPBE are single points on those structures. optB88-vdW is close kin to rev-vdW-DF2, so their agreement shows little, and RPBE has no dispersion, so it binds large fragments too weakly. A star marks what is adsorbed. Each fragment is alone in its cell on a clean face, where a film that grows is crowded and rough. Energies are electronic, with no zero-point energy unless they say so. Against 9 binding energies of H, O and small molecules on Ru, Rh and Ir, derived from measurements, the mean absolute error was 0.33 eV (29% of the mean size) in rev-vdW-DF2, 0.49 (43%) in r²SCAN+rVV10, 0.33 (29%) in optB88-vdW and 0.29 (25%) in RPBE. In rev-vdW-DF2, all of them were too strong. RPBE's error is mostly that of NH₃ and two alkanes, which it binds too weakly or not at all. In rev-vdW-DF2, 7 differences between them of over 0.2 eV (0.61 on average) were 25% off, and 100% had the right sign. So rev-vdW-DF2 missed our pass mark (0.2 eV and 25%, with differences under 50% off and 85% right in sign). Trends between faces are barely tested. No measured case had a halogen, a precursor or a large ligand, or was on Mo or a compound. In all 26 whole reactions that were checked against tabulated enthalpies (of metal halides, carbonyls and RuO₄), all four methods put the way from the gaseous precursor to the film too far uphill, by a mean 1.6 to 1.9 eV a molecule (47% to 57% of the mean size). Their spread doesn't show this error, and how it's shared among the steps is unknown."], "members": [{"member": "CsCl-type RuSi(110)", "rev-vdW-DF2": -0.8, "r²SCAN+rVV10": -1.0, "optB88-vdW": -0.89, "RPBE": 0.55}, {"member": "Ru(0001)", "note": "It has a ligand that touches its Ru only by another atom than the usual C, which is 2.70 Å away. In DFT 1 of its 4 starts didn't stay whole, and the lowest of those became Ru(dmbd)(CO)2* + CO*, so this minimum may be a high and short-lived one, whose energy is no guide to how strongly the face binds it.", "rev-vdW-DF2": -3.77, "r²SCAN+rVV10": -4.39, "optB88-vdW": -3.63, "RPBE": -0.92}, {"member": "Ru(10-11)", "note": "In DFT 1 of its 4 starts didn't stay whole, and the lowest of those became Ru(dmbd)(CO)2* + CO*, so this minimum may be a high and short-lived one, whose energy is no guide to how strongly the face binds it.", "rev-vdW-DF2": -4.44, "r²SCAN+rVV10": -5.17, "optB88-vdW": -4.16, "RPBE": -1.48}, {"member": "Ru(10-15)", "rev-vdW-DF2": -4.85, "r²SCAN+rVV10": -5.6, "optB88-vdW": -4.67, "RPBE": -1.89}, {"member": "RuAl(100)", "rev-vdW-DF2": -1.4, "r²SCAN+rVV10": -1.39, "optB88-vdW": -1.59, "RPBE": 0.14}, {"member": "RuAl(110)", "note": "In DFT 1 of its 4 starts didn't stay whole, and the lowest of those became Ru(dmbd)(CO)2* + CO*, so this minimum may be a high and short-lived one, whose energy is no guide to how strongly the face binds it.", "rev-vdW-DF2": -3.04, "r²SCAN+rVV10": -3.58, "optB88-vdW": -2.82, "RPBE": -0.41}], "agreement": {"margin": 0.05, "all methods but RPBE": {"on_each_member's_sign": {"agree": 6, "disagree": 0}, "on_each_pair's_order": {"agree": 15, "disagree": 0}}, "all methods": {"on_each_member's_sign": {"agree": 4, "disagree": 2}, "on_each_pair's_order": {"agree": 15, "disagree": 0}}, "r²SCAN+rVV10 against rev-vdW-DF2": {"on_each_member's_sign": {"agree": 6, "disagree": 0}, "on_each_pair's_order": {"agree": 15, "disagree": 0}, "mean_difference": -0.472, "mean_absolute_difference_as_percent_of_the_mean_size": 15.6, "mean_absolute_difference_in_changes_between_members_as_percent_of_their_mean_size": 18.2}, "optB88-vdW against rev-vdW-DF2": {"on_each_member's_sign": {"agree": 6, "disagree": 0}, "on_each_pair's_order": {"agree": 15, "disagree": 0}, "mean_difference": 0.09, "mean_absolute_difference_as_percent_of_the_mean_size": 6.0, "mean_absolute_difference_in_changes_between_members_as_percent_of_their_mean_size": 11.0}, "RPBE against rev-vdW-DF2": {"on_each_member's_sign": {"agree": 4, "disagree": 2}, "on_each_pair's_order": {"agree": 15, "disagree": 0}, "mean_difference": 2.38, "mean_absolute_difference_as_percent_of_the_mean_size": 78.1, "mean_absolute_difference_in_changes_between_members_as_percent_of_their_mean_size": 41.6}}}]}